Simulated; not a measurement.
{"formula": "InVO4", "space_group": "Cmcm", "property": "the gap in a hybrid whose share of exact exchange follows the crystal's screening", "method": {"name": "a dielectric-dependent hybrid, starting from the crystal as relaxed in r²SCAN", "program": "dft", "run_in": "DD-r²SCANH with spin–orbit coupling", "in_general": "DD-r²SCANH is r²SCAN with a share 1/ε∞ of exact exchange at every range. Elements beyond Ni bring spin–orbit coupling, except beside some lanthanides. Zero-point motion, narrowing wide gaps by up to 1 eV, is omitted. Allowing for both, over 39 solids (Riemelmoser et al., 2026, Nat. Commun. 17, 8323) its mean error was 0.1 eV for gaps under 4.5 eV and 0.4 above. HSE06 rivals it only below 2 eV. The DFT code gives the permittivity and the levels, and our own scripts find the band edges among them.", "caveats": ["This hybrid has no fitted number, but its authors chose r²SCAN as its base by agreement with measured band gaps, and this crystal may have been among those compared."]}, "notes": ["The DFT code calculated the crystal as relaxed in r²SCAN, with no atom moved, in the dielectric-dependent hybrid DD-r²SCANH, which here is r²SCAN with 25.9% exact exchange at every range."], "values": {"band_gap_by_DD-r²SCANH_in_eV": 5.88, "excess_of_the_least_direct_gap_over_the_band_gap_by_DD-r²SCANH_in_eV": 0, "electronic_permittivity_by_r²SCAN": 3.86}, "structure": {"cell": {"a": 5.745, "b": 8.523, "c": 6.645}, "sites": [["In", "4a", 0, 0, 0], ["V", "4c", 0, 0.3599, 0.25], ["O", "8f", 0, 0.248, 0.0458], ["O", "8g", 0.2431, 0.9752, 0.25]], "relaxed_in": "r²SCAN", "starting_structure": "a measured one from the Crystallography Open Database"}, "notes_on_the_results": {"notes": ["That share is the inverse of the electronic permittivity, which by perturbation theory in r²SCAN is 3.86, the mean of the principal values 3.75, 3.80 and 4.04.", "Band gap in DD-r²SCANH, with spin–orbit coupling: 5.88 eV, direct, at the zone-boundary point k = (0, 1, 0). Without the coupling the band gap is the same. Here k is in the reciprocal axes of the conventional cell."]}, "run_times": {"this_calculation": ["r²SCAN DFPT permittivity and Born charges with their ground state (12 atoms, 60 k-points): 39 s on 16 vCPUs (AMD EPYC).", "r²SCAN-based global hybrid single point with band energies (12 atoms, 45 k-points, bands at 5 k-points): 33 s on 16 vCPUs (AMD EPYC).", "r²SCAN+SOC single point with band energies (12 atoms, 45 k-points, with a search for the band edges over many further k-points): 67 s on 16 vCPUs (AMD EPYC).", "r²SCAN-based global hybrid+SOC single point with band energies (12 atoms, 45 k-points, bands at 1 k-point): 2.9 min on 16 vCPUs (Intel Xeon).", "Together these used 84 vCPU-minutes."]}}